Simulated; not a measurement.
{"formula": "Pb4(BO3)2(SO4)", "space_group": "P2_1/c", "property": "the gap in a hybrid that is tuned to an exact condition in this crystal", "method": {"name": "an optimally tuned hybrid, starting from the crystal as relaxed in r²SCAN", "program": "Our DFT code; Quantum ESPRESSO 7.5 and the patched development version 8.0dev_s227 for the tuning; Wannier90 4.0.3", "run_in": "an optimally tuned hybrid with spin–orbit coupling", "in_general": "It is a PBE-based variant of Wing et al.'s hybrid (arXiv:2012.03278). Exact exchange has a share 1/ε∞ at long range. At short range it is tuned until removing an electron from a valence Wannier function costs its level's depth. Elements beyond Ni bring spin–orbit coupling. On 16 simple solids' measured cells, ours missed measured gaps by 0.13 eV on average, 0.4 at worst, allowing for omitted zero-point motion. Quantum ESPRESSO gives the energies, Wannier90 the function, pydefect the images' term and our DFT code the bands. Our own scripts find the share and the function's level and spread, and take spin–orbit coupling and off-mesh edges from a simpler hybrid.", "caveats": ["With r²SCAN's permittivity in place of a hybrid's, this version's gaps lay 0.1 eV under the published method's on average in 16 solids, and 0.3 eV under at most."]}, "notes": ["The crystal as relaxed in r²SCAN was calculated, with no atom moved, in a hybrid based on PBE whose share of exact exchange changes smoothly with the distance between electrons, from one value to another, and is half-way at 1.3 Å. That distance, set by a range parameter of 0.2 per bohr, is held fixed. Quantum ESPRESSO and Wannier90 tuned the share, and our DFT code gave the bands.", "None of the solids behind this hybrid's stated error has an element beyond Ba, so its error here may be larger."], "caution": "Some of these results are doubtful; see the notes after them.", "values": {"band_gap_by_the_optimally_tuned_hybrid_in_eV": 4.72, "excess_of_the_least_direct_gap_over_the_band_gap_by_the_optimally_tuned_hybrid_in_eV": 0.18, "tuned_share_of_exact_exchange_at_short_range_in_%": 26.7, "spread_of_the_Wannier_function_that_it's_tuned_on_in_Å²": 1.03}, "structure": {"cell": {"a": 6.983, "b": 15.913, "c": 9.572, "beta": 109.64}, "sites": [["Pb", "4e", 0.0023, 0.1816, 0.4241], ["Pb", "4e", 0.138, 0.062, 0.7944], ["Pb", "4e", 0.35, 0.0682, 0.2014], ["Pb", "4e", 0.4535, 0.6718, 0.9118], ["B", "4e", 0.2044, 0.2447, 0.2267], ["B", "4e", 0.267, 0.5025, 1.0003], ["S", "4e", 0.289, 0.6326, 0.5109], ["O", "4e", 0.0594, 0.2015, 0.7439], ["O", "4e", 0.0925, 0.5961, 0.5051], ["O", "4e", 0.1819, 0.5095, 0.8475], ["O", "4e", 0.2316, 0.0676, 0.5736], ["O", "4e", 0.257, 0.2445, 0.1014], ["O", "4e", 0.2835, 0.1828, 0.3337], ["O", "4e", 0.2983, 0.7236, 0.5514], ["O", "4e", 0.3173, 0.624, 0.3649], ["O", "4e", 0.3904, 0.5667, 0.0764], ["O", "4e", 0.4569, 0.5898, 0.6287]], "relaxed_in": "r²SCAN", "starting_structure": "a measured one from the Crystallography Open Database"}, "notes_on_the_results": {"notes": ["At long range the share is 25.3%, the inverse of the electronic permittivity, which by perturbation theory in r²SCAN is 3.95, the mean of the principal values 3.80, 3.92 and 4.14.", "The share at short range was tuned on a Wannier function of the topmost isolated valence bands (33 per formula unit). Of the functions nearest to O, which make up 68% of the levels near the valence top, it had the highest mean level in a first trial. Its centre is at O, and its spread is 1.03 Å². The functions nearest to Pb make up 32%, and tuning on one of them could move the gap by a few tenths of an eV or more.", "In exact theory, taking an electron out of the highest filled level costs just that level's depth. A solid's bands are too spread out to show whether a hybrid obeys this, so it is asked of the function. In a cell of 136 atoms, with 0.38 eV added for the hole's periodic images, taking the electron out cost 0.03 eV more than the depth at a share of 26%, and 0.15 eV less than the depth at a share of 30%. A straight line through those gives the tuned share, 26.7%. An error of a tenth in the images' term would move that by 0.8 points.", "Band gap in the tuned hybrid, with spin–orbit coupling: 4.72 eV, indirect, from the zone-boundary point k = (0, 0.5, 0.5) to Γ. The least direct gap is 4.91 eV, at Γ. Without the coupling the band gap is 4.98 eV. Here k is in the reciprocal axes of the conventional cell."]}, "run_times": {"this_calculation": ["Our DFT code, r²SCAN DFPT permittivity and Born charges with their ground state (68 atoms, 12 k-points, further k-points of its own for the field's response): 3.0 min on 16 vCPUs (Intel Xeon).", "pydefect, image-charge correction: 2 s on 4 vCPUs (Intel Xeon).", "Our DFT code, PBE-based global hybrid single point with band energies (68 atoms, 6 k-points, bands at 6 k-points): 12 min on 32 vCPUs (Intel Xeon).", "Our DFT code, range-separated hybrid single point (68 atoms, 6 k-points): 4.9 min on 32 vCPUs (Intel Xeon).", "Our DFT code, r²SCAN+SOC single point with band energies (68 atoms, 8 k-points, with a search for the band edges over many further k-points): 2.2 min on 16 vCPUs (Intel Xeon).", "Our DFT code, PBE-based global hybrid+SOC single point (68 atoms, 6 k-points): 6.5 h on 32 vCPUs (Intel Xeon)."]}}